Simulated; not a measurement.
{"formula": "La3ScAs5", "space_group": "P6_3/mcm", "property": "relaxed structure and formation energy", "method": {"name": "r²SCAN", "program": "dft", "known_error": "On compounds other than oxides and halides in our tests, it missed measured formation enthalpies by 0.06 eV per atom and volumes by 1.6% on average. Its competing phases and elements may have used any of our builds. Put on one zero, their energies agreed within 0.13 meV per atom in nine of ten, but about one magnetic run in fifty ended in another state."}, "notes": ["A learned potential took the relaxation's first steps, and DFT finished it. No distortion of lower symmetry was looked for, except any that an order of spins or orbitals brings, so the crystal may be unstable against one.", "The hull is built from a list of measured and predicted phases of these elements, in the same method. Most of those were relaxed by a learned potential and then loosely by DFT, which in a few left the potential's cell as it was.", "In our tests the cohesive energies of 22 transition metals missed by 0.4 eV per atom on average, and a compound carries its elements' errors in proportion.", "The states at the Fermi level are averaged over about 0.1 eV.", "A label such as As1 counts that element's sites, in the structure's order.", "Our list of phases has no other structure of this formula, so none was compared."], "values": {"formation_energy_eV_per_atom": -1.487, "energy_above_hull_meV_per_atom": 97, "cohesive_energy_eV_per_atom": 4.84, "band_gap_eV": 0.0, "states_at_fermi_level_per_eV_per_atom": 0.26, "unenhanced_sommerfeld_coefficient_mJ_per_K2_per_mol_of_atoms": 0.62, "density_g_per_cm3": 6.41, "volume_Å3_per_atom": 24.06, "magnetic_order": "none", "dimensions_of_bonding": 3, "is_polar": false, "nearest_neighbours_Å": {"Sc–As": 2.74, "As–As": 3.03, "La–As": 3.04}, "neighbours": {"La": "9 As at 3.04 to 3.35 Å, 2 La at 3.73 Å and 2 Sc at 3.77 Å", "Sc": "6 As at 2.74 Å, 2 Sc at 3.03 Å and 6 La at 3.77 Å [ScAs₆ octahedron]", "As1": "2 As at 3.03 Å and 6 La at 3.22 Å", "As2": "2 Sc at 2.74 Å (67° apart) and 5 La (2 at 3.04, 2 at 3.25 and 1 at 3.35 Å)"}, "lowest_mixture_of_other_formulas": [{"formula": "LaAs", "space_group": "Fm-3m", "share_of_atoms": 0.444, "formation_energy_eV_per_atom": -1.838, "structure_is_from": "the Materials Project"}, {"formula": "LaAs2", "space_group": "P2_1/c", "share_of_atoms": 0.333, "formation_energy_eV_per_atom": -1.237, "structure_is_from": "the Materials Project"}, {"formula": "ScAs", "space_group": "Fm-3m", "share_of_atoms": 0.222, "formation_energy_eV_per_atom": -1.593, "structure_is_from": "the Materials Project"}], "energy_above_that_mixture_meV_per_atom": 97}, "structure": {"cell": {"a": 9.08, "c": 6.066}, "sites": [["La", "6g", 0.3807, 0, 0.25], ["Sc", "2b", 0, 0, 0], ["As", "4d", "1/3", "2/3", 0], ["As", "6g", 0.7492, 0, 0.25]], "relaxed_in": "r²SCAN", "before_relaxation": {"source": "a guess, made by putting other elements into another crystal's structure, and relaxing or resizing it with learned potentials", "space_group": "P6_3/mcm", "cell": {"a": 9.025, "c": 6.108}, "sites": [["La", "6g", 0.3834, 0, 0.25], ["Sc", "2b", 0, 0, 0], ["As", "4d", "1/3", "2/3", 0], ["As", "6g", 0.7479, 0, 0.25]]}}, "notes_on_the_results": {"notes": ["Through its 9 As, La shares faces with 10 La and 2 Sc, and corners with 8 La and 4 Sc. Through its 6 As, Sc shares faces with 6 La and 2 Sc, and corners with 12 La.", "The formation energy is relative to double hcp La, hcp Sc (ferromagnetic in r²SCAN, unlike the real metal; the moments lower that metal by about 40 meV per Sc atom) and black As (not its usual form).", "The relaxed crystal is itself among the listed phases, one built by analogy with a form of La₃ScBi₅.", "No lower state came from starting with parallel spins.", "Its electrons could fill whole bands, but these overlap the next by at least 1.33 eV."]}, "run_times": {"relaxation_and_ground_state": ["The learned potential PET-MAD, first guess at the structure, which DFT may not use (18 atoms): 10 s on 4 vCPUs (AMD EPYC).", "r²SCAN single point, 4 runs (18 atoms): from 17 s (96 k-points, light settings) to 52 s (36 k-points, spin-polarised) on 4 vCPUs (Intel Xeon), summing to 2.5 min.", "r²SCAN single point (18 atoms, 288 k-points): 10 s on 16 vCPUs (AMD EPYC).", "r²SCAN relaxation, 2 runs (18 atoms, 5 steps): 10 s (96 k-points) and 25 s (288 k-points) on 16 vCPUs.", "r²SCAN single point with band energies (18 atoms, 175 k-points, bands at 78 k-points): 17 s on 16 vCPUs (AMD EPYC).", "Together these used 27 vCPU-minutes."]}}